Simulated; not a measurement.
{"formula": "NiAuSe2", "space_group": "P2_1/m", "property": "relaxed structure and formation energy", "method": {"name": "r²SCAN", "program": "dft", "known_error": "On magnetic metals in our tests, it missed measured formation enthalpies by 0.08 eV per atom and volumes by 2% on average. Its competing phases and elements may have used any of our builds. Put on one zero, their energies agreed within 0.13 meV per atom in nine of ten, but about one magnetic run in fifty ended in another state."}, "notes": ["A learned potential took the relaxation's first steps, and DFT finished it. No distortion of lower symmetry was looked for, except any that an order of spins or orbitals brings, so the crystal may be unstable against one.", "The values with spin–orbit coupling rest on a further run, with no atom moved and the spins started along c. All the others leave it out.", "The hull is built from a list of measured and predicted phases of these elements, in the same method. Most of those were relaxed by a learned potential and then loosely by DFT, which in a few left the potential's cell as it was.", "In our tests the cohesive energies of 22 transition metals missed by 0.4 eV per atom on average, and a compound carries its elements' errors in proportion.", "The states at the Fermi level are averaged over about 0.1 eV.", "A label such as Se1 counts that element's sites, in the structure's order.", "The formation energy is relative to ferromagnetic fcc Ni, fcc Au and trigonal Se.", "Our list of phases has no other structure of this formula, so none was compared.", "Without a U, r²SCAN can turn an insulating sulfide or selenide with moments into a metal, as r²SCAN did GaV₄S₈ in our tests, though most such metals had no gap in HSE06 either.", "r²SCAN can give a metal moments that are too large, or that the real one lacks, and can choose the wrong order."], "values": {"formation_energy_eV_per_atom": -0.235, "energy_above_hull_meV_per_atom": 23, "cohesive_energy_eV_per_atom": 3.52, "band_gap_eV": 0.0, "states_at_fermi_level_per_eV_per_atom": 0.33, "unenhanced_sommerfeld_coefficient_mJ_per_K2_per_mol_of_atoms": 0.79, "density_g_per_cm3": 8.38, "volume_Å3_per_atom": 20.48, "magnetic_order": "antiferromagnetic", "kind_of_order_is_decided_in_this_method": true, "net_moment_μB_per_formula_unit": 0.0, "formation_energy_with_spin_orbit_eV_per_atom": -0.226, "band_gap_with_spin_orbit_eV": 0.0, "states_at_fermi_level_with_spin_orbit_per_eV_per_atom": 0.32, "dimensions_of_bonding": 3, "is_polar": false, "nearest_neighbours_Å": {"Ni–Se": 2.42, "Au–Se": 2.43}, "neighbours": {"Ni": "6 Se (3 at 2.42, 2 at 2.43 and 1 at 2.44 Å) [NiSe₆ octahedron, angles 84 to 97°]", "Au": "2 Se at 2.43 Å (171° apart)", "Se1": "3 Ni (2 at 2.42 and 1 at 2.44 Å) and 1 Au at 2.43 Å", "Se2": "3 Ni (1 at 2.42 and 2 at 2.43 Å) and 1 Au at 2.43 Å"}, "shortest_distances_of_other_pairs_Å": {"Au–Au": 3.21, "Ni–Ni": 3.56}, "lowest_mixture_of_other_formulas": [{"formula": "Ni3Se4", "space_group": "Fd-3m", "share_of_atoms": 0.583, "formation_energy_eV_per_atom": -0.368, "structure_is_from": "the Materials Project"}, {"formula": "AuSe", "space_group": "C2/m", "share_of_atoms": 0.333, "formation_energy_eV_per_atom": -0.132, "structure_is_from": "the Materials Project"}, {"formula": "Au", "share_of_atoms": 0.083}], "energy_above_that_mixture_meV_per_atom": 23}, "structure": {"cell": {"a": 6.207, "b": 3.582, "c": 7.655, "beta": 105.69}, "sites": [["Ni", "2e", 0.2494, 0.25, 0.0037], ["Au", "2e", 0.7847, 0.25, 0.4978], ["Se", "2e", 0.6441, 0.25, 0.1696], ["Se", "2e", 0.8628, 0.25, 0.8258]], "relaxed_in": "r²SCAN", "before_relaxation": {"source": "a calculated one from the Alexandria database", "space_group": "P2_1/m", "cell": {"a": 6.284, "b": 3.613, "c": 7.669, "beta": 105.8}, "sites": [["Ni", "2e", 0.2481, 0.25, 0.0049], ["Au", "2e", 0.8077, 0.25, 0.496], ["Se", "2e", 0.6431, 0.25, 0.1626], ["Se", "2e", 0.8645, 0.25, 0.8294]]}}, "notes_on_the_results": {"notes": ["Through its 6 Se, Ni shares edges with 6 Ni. That count leaves out Au."]}, "run_times": {"relaxation_and_ground_state": ["The learned potential PET-OMat, first guess at the structure, which DFT may not use (8 atoms): 9 s on 4 vCPUs (Intel Xeon).", "r²SCAN single point, 2 runs (8 atoms): 18 s (60 k-points, spin-polarised) and 21 s (270 k-points, light settings) on 4 vCPUs (Intel Xeon).", "r²SCAN single point, 17 runs (spin-polarised): from 7 s (8 atoms, 270 k-points, light settings) to 59 s (8 atoms, 540 k-points) on 16 vCPUs, summing to 6.2 min.", "r²SCAN relaxation, 4 runs (spin-polarised): from 34 s (8 atoms, 240 k-points, 6 steps) to 56 s (16 atoms, 280 k-points, 5 steps) on 16 vCPUs (Intel Xeon), summing to 2.7 min.", "r²SCAN single point with band energies (16 atoms, 280 k-points, bands at 218 k-points, spin-polarised): 86 s on 16 vCPUs (Intel Xeon).", "r²SCAN single point with density of states (16 atoms, 70 k-points, 560-point k-mesh for the density of states, spin-polarised): 42 s on 16 vCPUs (Intel Xeon).", "r²SCAN+SOC single point with density of states (16 atoms, 70 k-points, 560-point k-mesh for the density of states): 2.0 min on 16 vCPUs (Intel Xeon).", "Together these used 3.5 vCPU-hours."]}}